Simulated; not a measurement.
{"formula": "RhZn2", "space_group": "Fddd", "property": "electric field gradients and quadrupole couplings", "method": {"name": "r²SCAN", "program": "dft", "known_error": "In our tests on 74 crystals, 83 quadrupole couplings of various elements lay typically 10% from the measured ones, and within 25% four times in five, though small ones can be far off."}, "notes": ["The gradients are for atoms at rest. Vzz is the tensor's principal value of largest size. A coupling is the size of eQVzz/h, for the isotope's tabulated quadrupole moment Q (Stone, IAEA, INDC(NDS)-0833, 2021)."], "caution": "Some of these results are doubtful; see the notes after them.", "structure": {"origin_choice": 2, "cell": {"a": 4.584, "b": 7.859, "c": 9.035}, "sites": [["Rh", "8a", 0.125, 0.125, 0.125], ["Zn", "16f", 0.125, 0.4557, 0.125]], "relaxed_in": "r²SCAN", "starting_structure": "a calculated one from the Alexandria database"}, "values": {"sites": {"Rh": {"Vzz_1e21_V_per_m2": -2.74, "asymmetry": 0.6}, "Zn": {"Vzz_1e21_V_per_m2": -4.65, "asymmetry": 0.75, "Vzz_axis": "at 90° to its shortest bond (to Rh)", "isotope": "67Zn", "quadrupole_coupling_size_MHz": 13.7, "highest_NQR_line_MHz": 3.78}}}, "ground_state": {"method": "r²SCAN", "program": "dft", "energy_above_hull_meV_per_atom": 53, "magnetic_order": "none"}, "notes_on_the_results": {"notes": ["At Rh, a coarser mesh of k-points may change the gradient by up to a quarter, or by 0.04 × 10²¹ V/m² where it is small.", "The remaining notes are on the crystal's structure and ground state.", "The crystal lies 53 meV per atom above another structure of this formula, one from Alexandria in space group Cmcm."]}, "run_times": {"this_property": ["r²SCAN single point with electric field gradients (6 atoms, 4,860 k-points): 28 s on 16 vCPUs (Intel Xeon).", "r²SCAN single point with electric field gradients (6 atoms, 2,304 k-points): 39 s on 4 vCPUs (Intel Xeon).", "Together these used 10 vCPU-minutes."]}}